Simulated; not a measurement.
{"formula": "KCrH4", "space_group": "P-1", "property": "effective masses", "method": {"name": "r²SCAN without spin–orbit coupling or phonons, as the bare bands' conductivity masses, averaged over each edge's carriers at 300 K", "program": "The DFT code and BoltzTraP2 26.3.1"}, "notes": ["A carrier's mass is the harmonic mean over directions.", "The distance to the next band is the least at one k-point, among the states within 0.1 eV of the edge.", "The moments are held in their order, which a real crystal may have lost at 300 K. Another order, even of nearly the same energy, can halve or double a heavy mass.", "Values are capped at 50 mₑ. A heavier mass is only rough, and the interpolation's noise can make it far too light.", "The remaining notes are on the crystal's structure and ground state.", "r²SCAN can choose the wrong magnetic order, or give one to a crystal that really has none."], "caution": "Some of these results are doubtful; see the notes after them.", "structure": {"cell": {"a": 4.642, "b": 6.044, "c": 6.322, "alpha": 111.59, "beta": 100.15, "gamma": 101.32}, "sites": [["K", "2i", 0.1572, 0.1776, 0.3621], ["Cr", "2i", 0.2961, 0.5865, 0.0931], ["H", "2i", 0.0047, 0.2979, 0.9789], ["H", "2i", 0.245, 0.6408, 0.3612], ["H", "2i", 0.4155, 0.5369, 0.8294], ["H", "2i", 0.4694, 0.1253, 0.7762]], "relaxed_in": "r²SCAN", "starting_structure": "a calculated one from the Alexandria database"}, "values": {"electron_mass_mₑ": 4.1, "electron_masses_by_direction_mₑ": {"at 10° from a": 2.1, "at 10° from [01−1]": 5.3, "at 20° from [011]": 14}, "electron_density_of_states_mass_mₑ": 8.5, "effective_density_of_conduction_states_at_300_K_per_cm3": 6.3e+20, "distance_to_the_next_conduction_band_of_its_spin_eV": 0.02, "hole_mass_mₑ": 12, "hole_masses_by_direction_mₑ": {"at 3° from a": 6.8, "at 16° from [111]": 13, "at 2° from [01−1]": "over 50"}, "hole_density_of_states_mass_mₑ": 16, "effective_density_of_valence_states_at_300_K_per_cm3": 1.6e+21, "distance_to_the_next_valence_band_of_its_spin_eV": 0.0}, "ground_state": {"method": "r²SCAN", "program": "dft", "energy_above_hull_meV_per_atom": 9, "magnetic_order": "antiferromagnetic"}, "notes_on_the_results": {"notes": ["Holes: 6.79 mₑ at 3° from a, 13.0 at 16° from [111] and 53 at 2° from [01−1], with a harmonic mean of 12.3. Their density-of-states mass, with all bands and valleys, is 16.1 mₑ. At the edge's own wavevector, the next band of its spin lies 0.04 eV lower. Among the states within 0.1 eV of the edge, that vertical distance falls to zero.", "The magnetic cell is twice as large as the crystal's primitive cell. That folds the bands, so the next band can be the same one, brought from another wavevector.", "The remaining notes are on the crystal's structure and ground state.", "The crystal's relaxation began in space group C2/m with 12 atoms in the primitive cell, and didn't keep that symmetry.", "Against the structure on which the magnetic orders were first compared, the lowest one's relaxation strains the crystal by up to 11.6% and shifts atoms by up to 0.48 Å.", "Without a U, the gap in r²SCAN of a compound with moments on an open d shell can be several times too narrow."], "on_the_method": {"known_error": "We have no test on magnets or on bands as narrow as its electrons' and holes', whose masses depend strongly on the functional, and whose real carriers often hop as small polarons."}}, "run_times": {"this_property": ["r²SCAN single point with band energies, 6 runs (24 atoms, 140 k-points, spin-polarised): from 27 s (bands at 98 k-points) to 57 s (bands at 312 k-points) on 16 vCPUs (Intel Xeon), summing to 3.9 min.", "BoltzTraP2, band interpolation and Boltzmann transport (24 atoms, 22 bands, 543 irreducible k-points): 13 s on 4 vCPUs (Intel Xeon).", "Together these used 64 vCPU-minutes."]}}